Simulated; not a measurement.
{"material": "amorphous Nb₀.₇Mg₀.₃O₂.₀₅ on monolayer MoS₂", "family": "amorphous insulators on monolayer channels", "design": {"channel": "MoS2", "host": "Nb", "guest": "Mg", "share": 0.3, "nitrogen": 0}, "what": "one periodic stack of amorphous Nb₀.₇Mg₀.₃O₂.₀₅ and monolayer MoS₂, with two interfaces", "formula": "Mg11Mo12Nb26H8O80S24", "method": "A stack is periodic, with one perfect trigonal prismatic sheet of 12 formula units between the two faces of a film of the insulator. The film was melted and quenched alone by the learned potential PET-MAD, with every mass set to 25 u, and four hydrogens on each face, which extra anions balance (two H₂O in an oxide). Restraints kept it within 21 Å, the anions apart, and each hydrogen on an anion near its face. That potential, with D3's dispersion, laid the sheet on the film and set the stack's height. Then r²SCAN+rVV10 relaxed its atoms for up to about eight steps at Γ, and r²SCAN at one other k-point lined up the sheet and the film's middle by the potentials at their atoms. The insulator's edges are medians over 6 cells of the glass alone, which PET-MAD quenched and r²SCAN relaxed. They are from PBE0 with 1/ε∞ of exact exchange, in one snapshot of PET-MAD's zero-point and 300 K vibrations. The sheet is cut from the 2H crystal, as r²SCAN+rVV10 relaxes that. Its edges are the free sheet's in HSE06, each moved as spin–orbit coupling moves r²SCAN's. The code is our DFT code, but for the crystal, the spin–orbit shifts and the glass's ε∞, which are VASP's.", "check_against_measurements": {"summary": "This method failed its check, against 20 barriers for holes by photoemission on MoS₂ and WS₂ of one or more layers. A change of insulator was 1.31 eV off (root mean square), where 0.5 was allowed and predicting no change gives 1.28. The values were 1.0 eV off, and the worst, one each of TiO₂ and ZnO, 2.5 eV. Three changes of channel on silica were 0.95 eV off, against 0.57. Six conduction edges by internal photoemission were from 0.4 eV too low to 1.4 eV too high. These figures are from before hydrogen was tethered to the anions in the melt. The channel's gap, which the barrier for electrons subtracts, is unchecked, as are the density, the permittivity and the bonds.", "properties": {}}, "caveats": ["The barriers rest on the dipoles of the film's faces, which the potential and the assumed amount of hydrogen set, and the standard errors leave that out. The potential feels no long-range field, and nothing keeps a film unpolarised. So a stack's barriers are for the film's middle, between faces whose own can differ by 2 eV. An insulator that is grown on a sheet may meet it quite differently, and its screening of the sheet's gap isn't included.", "A stack has a gap if r²SCAN gives it over 0.3 eV at its one k-point. The others are averaged in, and the mean is unsound if they are the majority.", "By our own rule, a cell is partly crystallised if its cations' strongest Bragg peak is over half a perfect crystal's. Glassy ones have 0.15 to 0.4 of it, and some lie between.", "The hybrid's gaps of these glasses can miss those of real films by about 2 eV either way. Silica's is 9.9 eV against a measured 8.9 (Afanas'ev and Stesmans, 2000).", "The quick quench leaves defects in some films, such as molecules of water, or silicon with under four anions."], "this_stack": {"electron_barrier_ev": 1.222, "hole_barrier_ev": 2.235, "r2scan_gap_at_one_k_point_ev": 2.125}, "mean_of_all_stacks": {"electron_barrier_ev": 1.201, "hole_barrier_ev": 2.256, "percent_with_a_gap": 100.0}, "partly_crystallised": false, "strongest_bragg_peak_of_the_cations": 0.289, "closest_pair_across_without_hydrogen": {"atoms": "S–O", "angstrom": 2.89}, "hydrogens_on_no_anion": 0, "oxygens_with_two_or_more_hydrogens": 2, "quench_ps": 14.7, "structure_from_learned_potential": {"lattice_angstrom": [[11.0, 0.0, 0.0], [-5.5, 9.526, 0.0], [0.0, 0.0, 25.032]], "sites_fractional": [["Mo", 0.1757, 0.676, 0.0578], ["S", 0.8436, 0.3443, 0.9964], ["S", 0.8434, 0.3429, 0.1206], ["Mo", 0.3436, 0.0094, 0.0577], ["S", 0.0088, 0.6759, 0.9962], ["S", 0.0107, 0.6768, 0.1206], ["Mo", 0.1754, 0.1764, 0.0584], ["S", 0.8433, 0.8435, 0.9963], ["S", 0.8433, 0.8442, 0.1205], ["Mo", 0.3424, 0.5103, 0.0576], ["S", 0.0096, 0.1767, 0.9961], ["S", 0.0095, 0.1768, 0.1204], ["Mo", 0.5095, 0.8435, 0.0579], ["S", 0.1751, 0.5096, 0.9958], ["S", 0.1765, 0.5105, 0.1199], ["Mo", 0.5106, 0.3443, 0.0577], ["S", 0.1758, 0.0095, 0.9963], ["S", 0.177, 0.0092, 0.1198], ["Mo", 0.677, 0.677, 0.0583], ["S", 0.3416, 0.3417, 0.9963], ["S", 0.3433, 0.345, 0.1193], ["Mo", 0.8435, 0.0103, 0.0582], ["S", 0.5105, 0.6778, 0.9962], ["S", 0.509, 0.6768, 0.12], ["Mo", 0.6772, 0.1773, 0.058], ["S", 0.3428, 0.8427, 0.9954], ["S", 0.3422, 0.842, 0.1195], ["Mo", 0.8441, 0.51, 0.0589], ["S", 0.5104, 0.1773, 0.9957], ["S", 0.5103, 0.1782, 0.1194], ["Mo", 0.009, 0.8419, 0.0584], ["S", 0.6795, 0.511, 0.9968], ["S", 0.6763, 0.5103, 0.1205], ["Mo", 0.0095, 0.3431, 0.0583], ["S", 0.677, 0.0103, 0.9961], ["S", 0.6764, 0.0102, 0.1201], ["O", 0.8137, 0.8908, 0.7038], ["O", 0.8964, 0.6694, 0.4385], ["Nb", 0.1286, 0.8104, 0.6522], ["O", 0.3292, 0.9374, 0.4637], ["O", 0.1741, 0.8343, 0.3856], ["Nb", 0.4702, 0.0912, 0.6785], ["O", 0.3002, 0.0645, 0.3156], ["Mg", 0.2572, 0.3069, 0.4043], ["O", 0.2762, 0.1399, 0.4139], ["O", 0.2568, 0.8559, 0.5851], ["O", 0.8959, 0.4502, 0.5334], ["Nb", 0.6221, 0.8198, 0.795], ["O", 0.913, 0.9287, 0.3325], ["O", 0.9048, 0.3627, 0.7646], ["O", 0.7356, 0.6687, 0.2656], ["Nb", 0.4158, 0.5121, 0.8564], ["O", 0.1931, 0.4077, 0.4586], ["O", 0.6969, 0.9922, 0.4969], ["Mg", 0.5555, 0.317, 0.51], ["O", 0.0146, 0.5279, 0.4238], ["O", 0.8486, 0.1964, 0.5861], ["O", 0.0607, 0.637, 0.6105], ["O", 0.6941, 0.7356, 0.4834], ["Nb", 0.854, 0.533, 0.5868], ["O", 0.3851, 0.3885, 0.5893], ["O", 0.7118, 0.71, 0.7861], ["O", 0.9765, 0.9348, 0.7966], ["O", 0.7203, 0.0099, 0.8025], ["O", 0.2559, 0.5324, 0.7577], ["O", 0.3952, 0.4483, 0.6906], ["O", 0.0599, 0.2413, 0.3695], ["O", 0.1534, 0.2277, 0.5475], ["O", 0.8538, 0.6832, 0.557], ["Nb", 0.9004, 0.8046, 0.739], ["Nb", 0.9728, 0.4813, 0.7085], ["O", 0.2263, 0.3982, 0.8767], ["O", 0.5343, 0.1272, 0.3969], ["O", 0.4008, 0.6135, 0.5344], ["Nb", 0.5381, 0.5265, 0.3113], ["Nb", 0.8766, 0.8373, 0.5017], ["Mg", 0.0438, 0.2931, 0.6061], ["O", 0.8519, 0.6039, 0.7565], ["Nb", 0.391, 0.9956, 0.5324], ["O", 0.519, 0.5039, 0.9058], ["O", 0.6731, 0.9143, 0.6173], ["O", 0.3533, 0.1434, 0.5458], ["O", 0.8327, 0.3623, 0.3543], ["O", 0.1498, 0.2285, 0.6543], ["Nb", 0.3878, 0.7209, 0.3535], ["O", 0.3805, 0.1224, 0.7524], ["O", 0.329, 0.9058, 0.686], ["O", 0.6446, 0.6292, 0.6385], ["O", 0.5255, 0.6912, 0.3161], ["O", 0.136, 0.9779, 0.6213], ["O", 0.0721, 0.3986, 0.6764], ["O", 0.3836, 0.0121, 0.2174], ["O", 0.9291, 0.7486, 0.6627], ["O", 0.889, 0.9376, 0.5602], ["Mg", 0.799, 0.8225, 0.6238], ["Nb", 0.178, 0.0593, 0.783], ["O", 0.7484, 0.0589, 0.38], ["O", 0.8342, 0.4383, 0.6583], ["O", 0.7002, 0.3735, 0.4506], ["O", 0.2116, 0.5753, 0.3399], ["Nb", 0.6572, 0.4705, 0.7735], ["Nb", 0.8023, 0.4855, 0.3955], ["O", 0.6267, 0.1286, 0.2599], ["O", 0.4251, 0.3843, 0.4791], ["Mg", 0.5446, 0.782, 0.488], ["O", 0.1105, 0.9082, 0.7258], ["Nb", 0.037, 0.4347, 0.4865], ["Nb", 0.5356, 0.4453, 0.6398], ["Nb", 0.2205, 0.3787, 0.7183], ["O", 0.9413, 0.9898, 0.4456], ["Nb", 0.2776, 0.6797, 0.5729], ["Mg", 0.7299, 0.1958, 0.7833], ["O", 0.3772, 0.4101, 0.3444], ["O", 0.365, 0.8716, 0.8172], ["O", 0.0763, 0.8677, 0.4964], ["O", 0.1822, 0.233, 0.7685], ["Nb", 0.2319, 0.1654, 0.602], ["Nb", 0.2452, 0.0276, 0.2456], ["O", 0.1166, 0.6737, 0.7136], ["O", 0.9039, 0.2666, 0.4629], ["O", 0.5241, 0.8034, 0.734], ["O", 0.3202, 0.6695, 0.6407], ["Nb", 0.3109, 0.4191, 0.5203], ["O", 0.248, 0.1935, 0.2254], ["Nb", 0.6857, 0.0442, 0.5663], ["O", 0.4525, 0.853, 0.5428], ["O", 0.4892, 0.715, 0.8488], ["Mg", 0.6738, 0.9594, 0.691], ["O", 0.0587, 0.8627, 0.2433], ["Nb", 0.0949, 0.7477, 0.4508], ["O", 0.6285, 0.1105, 0.7154], ["Nb", 0.3384, 0.0286, 0.3892], ["O", 0.4788, 0.4499, 0.7979], ["O", 0.4312, 0.7284, 0.4229], ["O", 0.6578, 0.5054, 0.3592], ["O", 0.2415, 0.0513, 0.8455], ["O", 0.4947, 0.4274, 0.2433], ["O", 0.6044, 0.3972, 0.7066], ["O", 0.1646, 0.6616, 0.5006], ["Mg", 0.6958, 0.1547, 0.4483], ["Nb", 0.9154, 0.059, 0.3833], ["Mg", 0.0348, 0.4154, 0.3615], ["O", 0.9299, 0.6494, 0.3324], ["O", 0.5357, 0.0691, 0.6125], ["O", 0.6551, 0.3241, 0.8065], ["Mg", 0.6121, 0.0771, 0.3358], ["O", 0.5815, 0.1381, 0.5158], ["Nb", 0.9083, 0.7728, 0.2941], ["O", 0.4272, 0.9012, 0.3347], ["O", 0.3999, 0.208, 0.6496], ["O", 0.1444, 0.4613, 0.5579], ["Mg", 0.3185, 0.7205, 0.7205], ["O", 0.6437, 0.4103, 0.583], ["H", 0.5632, 0.4718, 0.2152], ["H", 0.6837, 0.2203, 0.2447], ["H", 0.3336, 0.2863, 0.2279], ["H", 0.5338, 0.0813, 0.2398], ["H", 0.1778, 0.3356, 0.906], ["H", 0.3272, 0.9297, 0.8299], ["H", 0.3618, 0.8175, 0.848], ["H", 0.4469, 0.1675, 0.7813]]}, "structure_after_r2scan": {"lattice_angstrom": [[11.0, 0.0, 0.0], [-5.5, 9.526, 0.0], [0.0, 0.0, 25.032]], "sites_fractional": [["Mo", 0.1877, 0.682, 0.0575], ["S", 0.8553, 0.349, 0.9955], ["S", 0.8543, 0.3483, 0.1203], ["Mo", 0.3551, 0.0152, 0.0577], ["S", 0.0206, 0.6817, 0.9953], ["S", 0.0214, 0.6815, 0.1203], ["Mo", 0.1875, 0.1815, 0.0586], ["S", 0.8545, 0.8486, 0.9955], ["S", 0.8543, 0.8483, 0.1204], ["Mo", 0.3547, 0.5156, 0.0576], ["S", 0.0217, 0.1818, 0.9957], ["S", 0.021, 0.1816, 0.1207], ["Mo", 0.5212, 0.8488, 0.058], ["S", 0.1875, 0.5152, 0.9955], ["S", 0.1884, 0.5158, 0.1202], ["Mo", 0.5215, 0.349, 0.0569], ["S", 0.1875, 0.0151, 0.9958], ["S", 0.1878, 0.0135, 0.1201], ["Mo", 0.6878, 0.682, 0.0578], ["S", 0.3519, 0.3466, 0.9956], ["S", 0.3559, 0.3499, 0.1196], ["Mo", 0.8546, 0.0151, 0.058], ["S", 0.5215, 0.6834, 0.9958], ["S", 0.5211, 0.6818, 0.1203], ["Mo", 0.6882, 0.1822, 0.0575], ["S", 0.3548, 0.8487, 0.9951], ["S", 0.3541, 0.8478, 0.1198], ["Mo", 0.8547, 0.5153, 0.058], ["S", 0.5213, 0.1817, 0.9948], ["S", 0.5223, 0.1837, 0.1193], ["Mo", 0.0206, 0.8477, 0.0579], ["S", 0.6892, 0.5161, 0.9952], ["S", 0.6871, 0.5148, 0.1201], ["Mo", 0.0214, 0.3484, 0.0581], ["S", 0.6881, 0.0151, 0.9954], ["S", 0.6878, 0.0157, 0.1203], ["O", 0.7965, 0.8751, 0.7098], ["O", 0.8966, 0.6724, 0.4421], ["Nb", 0.1295, 0.8101, 0.6523], ["O", 0.3267, 0.937, 0.4643], ["O", 0.1708, 0.8357, 0.3867], ["Nb", 0.4674, 0.0934, 0.6795], ["O", 0.3009, 0.0658, 0.3149], ["Mg", 0.2571, 0.3089, 0.4059], ["O", 0.2715, 0.1389, 0.414], ["O", 0.2561, 0.8571, 0.5864], ["O", 0.8941, 0.453, 0.534], ["Nb", 0.6382, 0.8175, 0.7875], ["O", 0.9136, 0.9327, 0.3329], ["O", 0.906, 0.3594, 0.7653], ["O", 0.7355, 0.6717, 0.2672], ["Nb", 0.4095, 0.5145, 0.85], ["O", 0.191, 0.4113, 0.4596], ["O", 0.6961, 0.9957, 0.4982], ["Mg", 0.5509, 0.3172, 0.51], ["O", 0.0154, 0.5329, 0.4253], ["O", 0.847, 0.1982, 0.5875], ["O", 0.057, 0.637, 0.6115], ["O", 0.6919, 0.7371, 0.4849], ["Nb", 0.8472, 0.5304, 0.5877], ["O", 0.3792, 0.3854, 0.5896], ["O", 0.7099, 0.6838, 0.7851], ["O", 0.9663, 0.9201, 0.7965], ["O", 0.7236, 0.0065, 0.7985], ["O", 0.2636, 0.5301, 0.7621], ["O", 0.3879, 0.441, 0.6911], ["O", 0.0586, 0.243, 0.3711], ["O", 0.1482, 0.2279, 0.5478], ["O", 0.8457, 0.6811, 0.5589], ["Nb", 0.8946, 0.7885, 0.7384], ["Nb", 0.964, 0.4822, 0.7106], ["O", 0.2193, 0.4061, 0.8718], ["O", 0.5314, 0.1275, 0.3976], ["O", 0.4003, 0.6143, 0.5363], ["Nb", 0.5365, 0.5285, 0.3122], ["Nb", 0.8758, 0.8382, 0.502], ["Mg", 0.0418, 0.2981, 0.6086], ["O", 0.853, 0.587, 0.7523], ["Nb", 0.3888, 0.9969, 0.5329], ["O", 0.5035, 0.5112, 0.9038], ["O", 0.6745, 0.914, 0.6172], ["O", 0.3457, 0.1404, 0.5458], ["O", 0.8327, 0.367, 0.3567], ["O", 0.1434, 0.2251, 0.6551], ["Nb", 0.3863, 0.7216, 0.3548], ["O", 0.3712, 0.1197, 0.7516], ["O", 0.3281, 0.907, 0.6859], ["O", 0.6405, 0.6233, 0.6415], ["O", 0.5251, 0.6946, 0.3172], ["O", 0.1303, 0.974, 0.6222], ["O", 0.0739, 0.4036, 0.6794], ["O", 0.3825, 0.0229, 0.2151], ["O", 0.9238, 0.7452, 0.6627], ["O", 0.8905, 0.9374, 0.5611], ["Mg", 0.7925, 0.8142, 0.6229], ["Nb", 0.1665, 0.0495, 0.7829], ["O", 0.7477, 0.0617, 0.3805], ["O", 0.8299, 0.4318, 0.6577], ["O", 0.6966, 0.3768, 0.4517], ["O", 0.2104, 0.5774, 0.3404], ["Nb", 0.6523, 0.4602, 0.7733], ["Nb", 0.8014, 0.4904, 0.3968], ["O", 0.6227, 0.1349, 0.2613], ["O", 0.4186, 0.3825, 0.4791], ["Mg", 0.5424, 0.7831, 0.4894], ["O", 0.1053, 0.9002, 0.7259], ["Nb", 0.0355, 0.4376, 0.4875], ["Nb", 0.528, 0.4391, 0.6417], ["Nb", 0.2144, 0.3752, 0.7208], ["O", 0.9388, 0.9912, 0.4467], ["Nb", 0.2772, 0.6799, 0.5746], ["Mg", 0.731, 0.1922, 0.784], ["O", 0.3759, 0.4145, 0.3459], ["O", 0.3336, 0.8265, 0.7996], ["O", 0.0764, 0.8693, 0.4994], ["O", 0.1706, 0.2253, 0.7696], ["Nb", 0.2232, 0.1622, 0.6022], ["Nb", 0.242, 0.0319, 0.2449], ["O", 0.115, 0.6713, 0.714], ["O", 0.9011, 0.2702, 0.4638], ["O", 0.5258, 0.7986, 0.7311], ["O", 0.3171, 0.6718, 0.6427], ["Nb", 0.3074, 0.4192, 0.5215], ["O", 0.2386, 0.196, 0.226], ["Nb", 0.6839, 0.0463, 0.5673], ["O", 0.4514, 0.8546, 0.544], ["O", 0.4971, 0.7198, 0.8395], ["Mg", 0.6693, 0.961, 0.6899], ["O", 0.0595, 0.8627, 0.2441], ["Nb", 0.0963, 0.7511, 0.453], ["O", 0.6246, 0.1102, 0.7163], ["Nb", 0.3353, 0.0291, 0.3886], ["O", 0.4736, 0.4359, 0.7971], ["O", 0.4279, 0.7284, 0.4246], ["O", 0.6555, 0.5069, 0.3601], ["O", 0.231, 0.0326, 0.8436], ["O", 0.4914, 0.4279, 0.2443], ["O", 0.5981, 0.3829, 0.706], ["O", 0.1645, 0.6633, 0.5029], ["Mg", 0.6934, 0.1582, 0.4485], ["Nb", 0.9144, 0.0607, 0.3841], ["Mg", 0.0342, 0.4181, 0.3623], ["O", 0.9272, 0.6537, 0.3355], ["O", 0.5346, 0.0709, 0.6132], ["O", 0.6544, 0.318, 0.8075], ["Mg", 0.6081, 0.0755, 0.3364], ["O", 0.5779, 0.1393, 0.5161], ["Nb", 0.9085, 0.7758, 0.2949], ["O", 0.4236, 0.9012, 0.3363], ["O", 0.3922, 0.2039, 0.6488], ["O", 0.1431, 0.4625, 0.5595], ["Mg", 0.3161, 0.7207, 0.7255], ["O", 0.6373, 0.4074, 0.5838], ["H", 0.5612, 0.4748, 0.2167], ["H", 0.6814, 0.2282, 0.2476], ["H", 0.3246, 0.2886, 0.2282], ["H", 0.5316, 0.0899, 0.2401], ["H", 0.1892, 0.3593, 0.9059], ["H", 0.2887, 0.874, 0.8159], ["H", 0.374, 0.798, 0.8279], ["H", 0.435, 0.1611, 0.7815]]}, "definitions": "The barrier for holes is the channel's valence edge less the insulator's, and that for electrons is the insulator's conduction edge less the channel's. By our own rule, the glass's valence edge passes over one filled level for every 20 anions, which in oxides usually puts it 0.2 to 0.7 eV under the highest, and with nitrogen can put it further. Its conduction edge passes over up to as many empty levels that are spread over fewer than ten atoms.", "run_times": ["r²SCAN and HSE06 on the channel in our DFT code, 2 runs (3 to 12 atoms): 8 to 30 s each on 16 vCPUs (AMD EPYC, Intel Xeon).", "melt, quench and vibrations of the glass with PET-MAD, 6 runs (104 atoms): 2,151 to 2,569 s each on 4 vCPUs (AMD EPYC).", "r²SCAN relaxation of the glass in our DFT code, 6 runs (104 atoms): 253 to 961 s each on 16 vCPUs (AMD EPYC, Intel Xeon).", "levels of the glass in our DFT code, once with HSE06 and twice with dielectric-dependent PBE0, 6 runs (104 atoms): 271 to 392 s each on 16 vCPUs (AMD EPYC).", "melt and quench of the film with PET-MAD, 16 runs (125 atoms): 2,096 to 6,480 s each on 4 vCPUs (AMD EPYC).", "relaxation of the sheet on the film with PET-MAD and D3, 16 runs (161 atoms): 483 to 1,402 s each on 4 vCPUs (AMD EPYC).", "r²SCAN+rVV10 relaxation of the stack in our DFT code, 16 runs (161 atoms): 61 to 208 s each on 16 vCPUs (AMD EPYC, Intel Xeon)."]}